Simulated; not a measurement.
{"formula": "C14H10CuN2O11Sr", "space_group": "P-1", "property": "band gap", "method": {"name": "HSE06, without phonons or spin–orbit coupling", "program": "dft", "known_error": "In our tests on nine magnetic oxides of copper, HSE06's gap was always wider than the measured one, by 1.4 eV on average."}, "notes": ["Excitations within a partly filled d shell can absorb light far below this gap.", "Coordinates of k are in the reciprocal axes of the conventional cell.", "The remaining notes are on the crystal's structure and ground state.", "r²SCAN binds monovalent Cu in oxides too weakly against divalent Cu and the metal, by about 0.1 eV for each Cu atom in our test against measurement. So it makes Cu₂O unstable against CuO and Cu, though the real one is stable.", "r²SCAN+rVV10 can choose the wrong magnetic order, or give one to a crystal that really has none."], "values": {"band_gap_eV": 3.37, "gap_type": "indirect", "valence_top_at": "zone-boundary point k = (0.5, 0, 0)", "conduction_bottom_at": "zone-boundary point k = (0, 0.5, 0)", "least_direct_gap_eV": 3.53, "least_direct_gap_at": "zone-boundary point k = (0.5, 0, 0)", "sizes_of_the_largest_moments_within_atomic_spheres_μB": {"Cu": 0.74}}, "structure": {"cell": {"a": 9.048, "b": 9.585, "c": 10.177, "alpha": 107.39, "beta": 91.42, "gamma": 116.31}, "sites": [["Sr", "2i", 0.0841, 0.3993, 0.1186], ["Cu", "2i", 0.3298, 0.1754, 0.8084], ["C", "2i", 0.0149, 0.7606, 0.1934], ["C", "2i", 0.086, 0.7819, 0.4426], ["C", "2i", 0.0923, 0.8588, 0.3448], ["C", "2i", 0.1493, 0.8263, 0.7034], ["C", "2i", 0.1532, 0.8831, 0.5811], ["C", "2i", 0.1643, 0.0302, 0.3874], ["C", "2i", 0.2291, 0.123, 0.5278], ["C", "2i", 0.2945, 0.3022, 0.5901], ["C", "2i", 0.2964, 0.3968, 0.5095], ["C", "2i", 0.3525, 0.5652, 0.5743], ["C", "2i", 0.3633, 0.6736, 0.4886], ["C", "2i", 0.3937, 0.5282, 0.7937], ["C", "2i", 0.4033, 0.6316, 0.7189], ["C", "2i", 0.441, 0.5993, 0.9509], ["O", "2i", 0.0018, 0.3835, 0.8554], ["O", "2i", 0.0299, 0.1716, 0.8765], ["O", "2i", 0.0719, 0.6767, 0.6864], ["O", "2i", 0.156, 0.1708, 0.1443], ["O", "2i", 0.225, 0.944, 0.8214], ["O", "2i", 0.2431, 0.7721, 0.9836], ["O", "2i", 0.3018, 0.6017, 0.3587], ["O", "2i", 0.352, 0.5281, 0.0242], ["O", "2i", 0.4206, 0.2648, 0.0027], ["O", "2i", 0.4355, 0.8265, 0.5516], ["O", "2i", 0.4327, 0.8541, 0.248], ["N", "2i", 0.2228, 0.0474, 0.6194], ["N", "2i", 0.3416, 0.3658, 0.7312], ["H", "2i", 0.029, 0.6484, 0.4135], ["H", "2i", 0.0819, 0.052, 0.1188], ["H", "2i", 0.1684, 0.0898, 0.3118], ["H", "2i", 0.2481, 0.1833, 0.0927], ["H", "2i", 0.2553, 0.3411, 0.3969], ["H", "2i", 0.2745, 0.8648, 0.9504], ["H", "2i", 0.3101, 0.8119, 0.0762], ["H", "2i", 0.3813, 0.7715, 0.2944], ["H", "2i", 0.4473, 0.7623, 0.7744], ["H", "2i", 0.4712, 0.9621, 0.3214]], "relaxed_in": "r²SCAN+rVV10", "starting_structure": "a measured one from the Crystallography Open Database"}, "ground_state": {"method": "r²SCAN+rVV10", "program": "dft", "energy_above_hull_meV_per_atom": 158, "band_gap_eV": 1.87, "magnetic_order": "antiferromagnetic"}, "run_times": {"this_property": ["HSE06 single point with band energies (78 atoms, 12 k-points, bands at 6 k-points, spin-polarised): 1.9 min on 32 vCPUs (AMD EPYC)."]}}